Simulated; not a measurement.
{"step": "hfac* + CH3CH2OH* → Hhfac* + CH3CH2O*", "abbreviations": {"Hhfac": "hexafluoroacetylacetone (enol), C5H2O2F6", "hfac": "hexafluoroacetylacetonate, C5HO2F6"}, "face": "Ru(0001)", "about": "Part of a network of reactions for the thermal atomic layer deposition of Ru on itself. The slab was cut from the crystal at rev-vdW-DF2's lattice (a = 2.711, c = 4.276 Å), and is 6.4 Å thick, with its lowest 50% of atoms held. In rev-vdW-DF2's tests of this slab with Cl, CO and an adatom, a finer k-mesh than the energies' moved an energy of adsorption by up to 0.01 eV (0.5%), a wider cell (where the site was the same) by 0.01 eV (0.6%), and more held layers by 0.07 eV (3.3%), where the percentages are of those energies' mean size.", "method": "Plane-wave PAW DFT in our DFT code. rev-vdW-DF2 made the structures and vibrations, from starts that learned potentials proposed, and r²SCAN+rVV10, optB88-vdW and RPBE are single points on those structures. optB88-vdW is close kin to rev-vdW-DF2, so their agreement shows little, and RPBE has no dispersion, so it binds large fragments too weakly. A star marks what is adsorbed. Each fragment is alone in its cell on a clean face, where a film that grows is crowded and rough. Energies are electronic, with no zero-point energy unless they say so. The slab is Ru100, with its lowest 50 atoms held, in a cell of 1.59 nm² by 25 Å, with a dipole correction. Its k-mesh is 2×2 shifted for structures and 3×3 shifted for energies, which are extrapolated from a Gaussian smearing of 0.2 eV. Each energy had a search for lower electronic states. rev-vdW-DF2's also tested for a magnet, and the other methods have spin only where it found one. Wavenumbers are with the slab held still, so by the reduced mass the stretch of a bond to one of its atoms is too low, by up to about half where that atom is much the lighter. Reactants and products are each at their lowest found, and apart, from runs that aren't among those timed here. Atoms count as bonded within 1.22 times the sum of their covalent radii plus 0.1 Å, and hollows of different stacking aren't told apart.", "search": "The learned potential PET-MAD began 18 scans and 40 guesses with the bonds half made, and refined the lowest, which it also tried at 24 other places. Another learned potential climbed from 32 copies of the lowest tops. DFT tried 4 of the lowest paths, and a lower one may exist. Moves between sites and conformers are taken to be faster than the step. One calculator jumped between all these structures, which is the likely cause of any warning on its trajectory's energy.", "known_errors": ["Against 15 barriers of small molecules on Ru, Rh, Ir and NiAl, derived from measurements (three are those of functionals that match molecular beams, one of them RPBE), the mean absolute error was 0.41 eV (46% of the mean size) in rev-vdW-DF2, 0.50 (55%) in r²SCAN+rVV10, 0.35 (39%) in optB88-vdW and 0.16 (18%) in RPBE. On average rev-vdW-DF2 put the 7 from the gas 0.56 eV (77%) too low, the 5 splittings on the surface 0.29 eV (31%) too low and the 3 recombinations 0.28 eV (22%) too high. In rev-vdW-DF2, 29 differences between them of over 0.2 eV (0.87 on average) were 58% off, and 86% had the right sign. So rev-vdW-DF2 missed our pass mark (0.2 eV and 25%, with differences under 50% off and 85% right in sign). RPBE met it. Trends between faces are barely tested. No measured case had a halogen, a precursor or a large ligand, or was on Mo or a silicide.", "A random 162 steps were searched again on PET-MAD alone, about three times as hard and from another seed. In rev-vdW-DF2 its top was over 0.1 eV lower (about 14% of a typical barrier) in 24, and that much higher in 11. Only 10 of the lower ones were converged saddles that lead to the products, and those were at most 0.5 eV lower.", "As a test of the program alone, VASP made r²SCAN+rVV10 single points on the same structures for 1099 steps of smaller fragments without spin. Its barriers differed from our DFT code's by a mean 0.004 eV (0.6% of their mean size), and by at most 0.03."], "outcome": "In DFT a rough band between a minimum of the reactants and one of the products showed no saddle above both, so the top is the highest minimum on it.", "top_above_the_reactants_eV": {"rev-vdW-DF2": 0.09, "r²SCAN+rVV10": 0.09, "optB88-vdW": 0.08, "RPBE": 0.27, "range": "0.19 eV, 143% of their mean size (0.01 eV without RPBE)"}, "reaction_energy_eV": {"rev-vdW-DF2": -0.28, "r²SCAN+rVV10": -0.28, "optB88-vdW": -0.27, "RPBE": -0.17, "range": "0.11 eV, 44% of their mean size (0.01 eV without RPBE)", "signs": "agree"}, "rates": {"about": "By transition-state theory, at kT/h over the highest in free energy of the top and the two sides, with no tunnelling, diffusion or count of equivalent paths. Where two fragments meet, a constant is per site, and is to be multiplied by both coverages. The adsorbate's atoms vibrate harmonically on a rigid slab, with imaginary modes and those under 50 cm⁻¹ raised to that, which understates the entropy of what is loosely bound.", "°C": [200, 300, 400], "forward": {"rev-vdW-DF2_zero_point_change_to_the_top_eV": -0.04, "rev-vdW-DF2_prefactor_over_the_top_at_300_°C_per_s": "1.7e+12", "log10_rate_constant_per_s": {"rev-vdW-DF2": [11.7, 11.8, 11.9], "r²SCAN+rVV10": [11.7, 11.8, 11.9], "optB88-vdW": [11.8, 11.9, 12.0], "RPBE": [9.8, 10.2, 10.6], "range": [2.0, 1.7, 1.4], "range_without_RPBE": [0.1, 0.1, 0.1]}}, "backward": {"rev-vdW-DF2_zero_point_change_to_the_top_eV": -0.06, "rev-vdW-DF2_prefactor_over_the_top_at_300_°C_per_s": "7.9e+12", "log10_rate_constant_per_s": {"rev-vdW-DF2": [9.6, 10.2, 10.7], "r²SCAN+rVV10": [9.5, 10.2, 10.7], "optB88-vdW": [9.7, 10.3, 10.8], "RPBE": [8.8, 9.6, 10.2], "range": [0.9, 0.7, 0.6], "range_without_RPBE": [0.2, 0.1, 0.1]}}}, "in_rev-vdW-DF2": {"apart": {"hfac*": "O to 2 Ru (×2); C to 1 Ru (×2); C to 2 Ru", "CH3CH2OH*": "O to 1 Ru", "CH3CH2O*": "O to 3 Ru", "Hhfac*": "O to 1 Ru (×2); C to 1 Ru (×3)"}, "along_the_path": {"before": {"eV_against_the_top_on_the_structures_mesh": -0.45, "parting_O22–H23_Å": 1.01, "forming_O1–H23_Å": 1.62, "bonded": "O to 1 Ru (×2); C to 1 Ru (×3); O to 2 Ru"}, "top": {"eV_against_the_top_on_the_structures_mesh": 0.0, "parting_O22–H23_Å": 2.18, "forming_O1–H23_Å": 1.0, "bonded": "O to 1 Ru (×3); C to 1 Ru (×3)"}, "after": {"eV_against_the_top_on_the_structures_mesh": 0.0, "parting_O22–H23_Å": 2.18, "forming_O1–H23_Å": 1.0, "bonded": "O to 1 Ru (×3); C to 1 Ru (×3)"}}, "at_the_top": {"bonds_to_the_slab_Å": {"O1–Ru(s)": [2.27], "C2–Ru(s)": [2.14], "C3–Ru(s)": [2.25], "C5–Ru(s)": [2.21], "O6–Ru(s)": [2.04], "O22–Ru(s)": [1.99]}, "own_bonds_Å": {"O1–C2": 1.43, "C2–C3": 1.45, "C3–C5": 1.47, "C5–O6": 1.39, "C5–C7": 1.53, "C7–F8": 1.36, "C7–F9": 1.36, "C7–F10": 1.35, "C2–C11": 1.52, "C11–F12": 1.38, "C11–F13": 1.35, "C11–F14": 1.35, "C15–C19": 1.52, "C19–H21": 1.17, "C19–O22": 1.39}, "bader_charge_e": -1.42, "bader_charges_e": {"O1": -1.04, "C2": 0.35, "C3": -0.11, "C5": 0.45, "O6": -1.01, "C7": 1.72, "F8": -0.65, "F9": -0.62, "F10": -0.64, "C11": 1.72, "F12": -0.63, "F13": -0.64, "F14": -0.61, "C15": 0.03, "C19": 0.56, "O22": -1.0}, "work_function_eV": {"clean": 5.29, "with_it": 5.18}, "d_band_centre_of_the_bonded_atoms_when_clean_eV": -1.46, "largest_move_of_a_slab_atom_Å": 0.12, "wavenumbers_cm-1": "45 49 60 62 67 72 76 80 97 143 159 186 193 209 214 220 248 269 298 306 312 335 380 398 430 469 491 508 546 548 559 592 647 680 710 743 784 814 819 878 888 935 965 1003 1025 1043 1046 1082 1086 1094 1131 1151 1176 1204 1248 1251 1285 1306 1343 1383 1424 1438 2218 2683 2948 3021 3032 3057 3145", "structure_Å": "O1 0.00 0.00 2.19; C2 -1.04 -0.98 2.12; C3 -0.82 -2.41 2.14; H4 -1.61 -3.00 2.60; C5 0.50 -3.05 2.04; O6 1.54 -2.15 1.92; C7 0.80 -4.06 3.15; F8 1.97 -4.71 2.95; F9 0.91 -3.42 4.35; F10 -0.18 -4.98 3.29; C11 -2.17 -0.48 3.00; F12 -2.60 0.77 2.60; F13 -3.25 -1.29 2.98; F14 -1.77 -0.35 4.28; C15 3.65 -0.60 4.01; H16 3.53 0.33 4.58; H17 4.51 -1.16 4.40; H18 2.74 -1.22 4.13; C19 3.86 -0.26 2.54; H20 4.85 0.26 2.39; H21 3.97 -1.28 1.99; O22 2.82 0.49 2.03; H23 0.88 -0.46 2.32; Ru(s) 0.08 0.70 0.03; Ru(s) -1.33 -1.60 0.10; Ru(s) 0.09 -3.96 0.07; Ru(s) 1.49 -1.69 -0.06; Ru(s) 2.82 0.72 0.05"}}, "notes": ["Whatever has over nine atoms other than H is in a wider cell than the rest. Each energy is taken against its own cell's clean slab.", "Another path has a saddle in rev-vdW-DF2, at +0.23 eV from this top."], "notes_on_the_results": {"doubts": ["The minimum just before the top, with the reactants side by side, lies 0.36 eV below them apart, so the barrier from there is that much higher."]}, "run_times": ["a search for a fragment's poses with the learned potential PET-MAD (114 atoms): 372 s on 16 vCPUs (AMD EPYC).", "a search for a step's saddles with the learned potential PET-MAD (123 atoms): 1,041 s on 16 vCPUs (Intel Xeon).", "rev-vdW-DF2 search for a saddle and its ends in our DFT code, with the learned potential PET-MAD choosing the steps, 2 runs (123 atoms): 544 to 5,891 s each on 16 vCPUs (AMD EPYC, Intel Xeon).", "rev-vdW-DF2 relaxation of a slab in our DFT code (100 atoms): 82 s on 16 vCPUs (AMD EPYC).", "rev-vdW-DF2 single point on a slab in our DFT code, with a search for lower electronic states, 3 runs (100 to 123 atoms): 47 to 886 s each on 16 vCPUs (AMD EPYC).", "r²SCAN+rVV10 single point on a slab in our DFT code, with a search for lower electronic states, 2 runs (100 to 123 atoms): 266 to 474 s each on 16 vCPUs (AMD EPYC).", "optB88-vdW single point on a slab in our DFT code, with a search for lower electronic states, 2 runs (100 to 123 atoms): 78 to 185 s each on 16 vCPUs (AMD EPYC, Intel Xeon).", "RPBE single point on a slab in our DFT code, with a search for lower electronic states, 2 runs (100 to 123 atoms): 54 to 100 s each on 16 vCPUs (AMD EPYC).", "searches for saddles and their ends with a learned potential, and not DFT (123 atoms): 23 s on one shared H100.", "rev-vdW-DF2 force constants of an adsorbate by finite differences in our DFT code, 4 runs (123 atoms): 1,509 to 2,547 s each on 16 vCPUs (AMD EPYC, Intel Xeon)."]}